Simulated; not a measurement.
{"formula": "La5InS8", "space_group": "I-4", "property": "orbital make-up of the electronic states", "method": {"name": "r²SCAN, with Löwdin's projections of the states", "program": "our DFT code", "known_error": "In our tests on 61 crystals, our DFT code and VASP agreed within 0.05 eV on a centre and 1 point on a share nine times in ten, but another choice of orbitals often changes a share by 10 to 60% of itself, and typically moves a centre by 0.1 eV, or by 0.3 for an early metal's d and 0.7 for a metal's p."}, "notes": ["Our DFT code projects the states on free atoms' orbitals, made orthogonal by Löwdin's method, and our own script averages over energy, so counts and shares are approximate.", "A shell's centre is the mean energy of the middle 80% of its filled states, over all its element's atoms, and its marks are the means around their 10% and 90% points. Its count includes its share of the bonds, so a formally empty shell has one too.", "Energies are from the valence-band top, and states are counted down to −12 eV, or −17 for La 5d, In 5s, In 5p and S 3p. A shell may have gaps between its marks, so its centre is a mean and needn't be a level. Weight in a distant band can pull a mark far out, and the centre too.", "The shares of the highest filled and the lowest empty state are means over any states that are degenerate with them. Those within 0.3 eV can differ, since a flatter band nearby can outweigh that state.", "The rest of the states lies in shells that aren't named, such as most elements' outer s, or in no orbital, as between the atoms. Most metals' empty p shells aren't projected on, so their neighbours' counts and shares take in part of that weight.", "The d shell of La is wide enough to take in part of the neighbours' states, so its weight in the filled states can be too high.", "The f shell of La is empty in the free atom, so its count is mixed in from other states, and its weight in the filled states depends much on the projection.", "r²SCAN puts the empty f levels of La too low, so their share of the lowest empty states can be too high.", "These states are calculated without spin–orbit coupling, which would split In 5p."], "structure": {"cell": {"a": 8.864, "c": 8.732}, "sites": [["La", "2a", 0, 0, 0], ["La", "8g", 0.1342, 0.248, 0.6198], ["In", "2c", 0, 0.5, 0.25], ["S", "8g", 0.0745, 0.3166, 0.9371], ["S", "8g", 0.0768, 0.1645, 0.3015]], "relaxed_in": "r²SCAN", "starting_structure": "a calculated one from the Alexandria database"}, "values": {"filled_shells": {"La 5d": {"electrons_per_atom": 1.7, "centre_eV": null, "lower_mark_eV": null, "upper_mark_eV": -2.0}, "La 4f": {"electrons_per_atom": 0.2, "centre_eV": -2.41, "lower_mark_eV": -3.8, "upper_mark_eV": -1.2}, "In 5s": {"electrons_per_atom": 1.8, "centre_eV": -2.72, "lower_mark_eV": -5.6, "upper_mark_eV": -0.2}, "In 5p": {"electrons_per_atom": 1.0, "centre_eV": null, "lower_mark_eV": null, "upper_mark_eV": -2.2}, "S 3p": {"electrons_per_atom": 4.6, "centre_eV": -2.98, "lower_mark_eV": -4.4, "upper_mark_eV": -1.7}}, "shares_within_0.3_eV_of_the_valence_band_top_percent": {"S 3p": 42, "In 5s": 40, "La 5d": 11, "La 4f": 4, "the rest": 4}, "shares_within_0.3_eV_of_the_conduction_band_bottom_percent": {"La 5d": 63, "La 4f": 23, "S 3p": 7, "In 5p": 1, "the rest": 6}, "shares_of_the_highest_filled_state_percent": {"S 3p": 46, "In 5s": 38, "La 5d": 7, "La 4f": 5, "the rest": 3}, "shares_of_the_lowest_empty_state_percent": {"La 5d": 68, "La 4f": 19, "S 3p": 7, "the rest": 6}}, "ground_state": {"method": "r²SCAN", "program": "our DFT code", "energy_above_hull_meV_per_atom": 38, "magnetic_order": "none"}, "notes_on_the_results": {"notes": ["Part of La 5d lies far down, among the s bands, which pull its lower mark down to −12.0 eV, and can pull its centre too, which comes out at −4.17 eV, so neither is given as a value.", "Part of In 5p lies far down, among the s bands, which pull its lower mark down to −12.6 eV, and can pull its centre too, which comes out at −4.86 eV, so neither is given as a value.", "The remaining notes are on the crystal's structure and ground state.", "At its size, the gap in r²SCAN is typically 20 to 40% too narrow, by our tests, and can be under half the real one."]}, "run_times": {"this_property": ["Our DFT code, r²SCAN single point with density of states (14 atoms, 4×4×4 k-mesh, 9×9×9 k-mesh for the density of states): 46 s on 16 vCPUs (AMD EPYC)."]}}